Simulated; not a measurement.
{"material": "amorphous Y₂O₃", "defect": "Y vacancy", "method": "These results are calculated by density functional theory, in the hybrid HSE06 unless a key names another functional. The film is modelled by 6 periodic cells, with no surface, which were chosen from 12 for a low energy and a wide gap. First the learned potential PET-MAD-S 1.6 quenched them from the melt at about 600 K/ps, with springs to keep hot anions from pairing. r²SCAN then aged each by keeping whichever of over 100 local disturbances lowered it, and r²SCAN+rVV10 relaxed it to zero stress. Plain r²SCAN then relaxed its atoms once more. Each site is a random Y atom of a cell. The film only relaxes about the defect, and isn't melted or annealed with it. The search can move the defect by a bond or more, and to another place at each charge. Our plane-wave PAW DFT code relaxed each charge at fixed volume and spin, first in r²SCAN (500 eV) from distorted starts and from the neighbouring charges' structures, and then in HSE06 (450 eV) from the best of those, at the k-point (¼, ¼, ¼), with Γ too for the band edges. Spin–orbit coupling and zero-point motion are left out. Charged cells have Kumagai and Oba's correction, and vertical levels that of Gake et al., both in our own code, with the film's dielectric constants from perturbation theory in r²SCAN, at Γ in one to three of its cells.", "known_error": "In our tests, mostly on vacancies, H and main-group guests in oxides and nitrides, a site's thermodynamic level in HSE06 moved by 0.05 eV in VASP at the same structures (root mean square), by 0.2 in a cell four times as large, and by 0.2 with 60% more starts, which moved a mean of six sites by 0.1. Most hardly moved, and a few by 1 eV or more. Those starts moved HSE06's vertical levels by 0.4 eV, and formation energies in both HSE06 and r²SCAN by 0.2, apart from two sites in Si₃N₄. Where we compared them, HSE06's gaps of such cells lay from about 1.5 eV under measured ones (SiO₂ and AlN) to about 1 over (Nb₂O₅), so whether a level near an edge is in a real film's gap isn't settled.", "check_against_measurements": "In HSE06, eleven vertical levels in amorphous oxides were 0.9 eV from measured absorption, photoemission and detrapping energies (root mean square), which misses our bar of 0.6, though an absorption also has the attraction that these leave out. The error in a change was 1.2 eV, against 2.1 for predicting none. HSE06's thermodynamic levels in two silicate glasses failed against redox potentials in melts: under 80% of pairs were in order, and changes were worse than predicting none. A melt compensates each charge and these cells don't, and the errors follow the defect's charge, by about 1 eV for each unit.", "definitions": "A level is the Fermi level at which two relaxed charges are equal in energy, whatever barrier lies between them. A vertical level keeps the atoms of its first charge, and has no attraction between electron and hole. Each method's edges are its own highest filled and lowest empty levels of the same cell with nothing added. They can be tail states, and they and the film's own traps can lie on the miscoordinated atoms that a fast quench leaves. U is the level at which a charge gains an electron less that at which it loses one. It is given only at sites where every carrier is on or beside the defect, so its mean needn't be the difference of the mean levels. A carrier counts as spread if under about half of it lies in a sphere of 15 atoms' volume. So small a cell can't hold a shallow, hydrogen-like state. A state with no unpaired electron is spin-restricted. Each method has its own state of each charge, which is the lowest that it found, except that one with a spread carrier has to be 0.7 eV lower to count, and one with a carrier trapped elsewhere 0.5 eV. Charges that weren't tried can be lower, as the film itself can trap further carriers. A bond is any contact within 0.45 Å of the covalent radii's sum that no third atom bridges at over 80°. Formation energies have the Fermi level at the method's own valence edge, and exchange atoms with hcp Y. They leave out what the glass itself gained, where undoing the defect shows a gain. An atom's spin or share is that in its Voronoi cell.", "charges_tried": ["−1", "−2", "−3"], "site": "2 of 6", "place_angstrom": [9.75, 3.48, 7.99], "bonds_of_the_Y_that_was_there_in_r2scan": "O at 2.14, O at 2.18, O at 2.32, O at 2.36, O at 2.41, O at 2.55, O at 2.96 Å", "the_host_cells_atoms_by_number_of_bonds_in_r2scan": {"O": {"3": 4, "4": 47, "5": 11, "6": 1}, "Y": {"5": 3, "6": 27, "7": 12}}, "structure_before_relaxing_made_from_the_r2scan_host": {"lattice_angstrom": [[11.455, 0.092, 0.089], [0.092, 11.572, -0.126], [0.09, -0.124, 11.455]], "positions_angstrom": {"O1": [4.15, 7.59, 1.45], "O2": [3.32, 0.15, 6.39], "O3": [8.5, 4.75, 6.51], "O4": [3.83, 10.41, 1.2], "O5": [8.92, -0.12, 9.25], "O6": [6.04, 8.79, 7.03], "O7": [9.26, 0.54, 0.74], "O8": [3.21, 8.21, 4.24], "O9": [7.37, 13.41, 3.68], "O10": [1.26, 9.61, 11.35], "O11": [6.5, 11.57, 6.21], "O12": [5.16, 11.05, 3.72], "O13": [8.3, 5.73, 9.24], "O14": [3.01, 2.7, 5.67], "O15": [9.29, 10.28, 6.3], "O16": [1.17, 6.9, 1.52], "O17": [6.45, 7.54, 3.89], "O18": [9.6, 9.3, 11.13], "O19": [0.4, 8.62, 5.49], "O20": [8.01, 2.88, 9.54], "O21": [9.29, 7.41, 6.0], "O22": [3.98, 9.68, 9.86], "O23": [5.86, 2.96, 6.08], "O24": [5.26, 3.22, 8.71], "O25": [3.63, 4.9, 2.21], "O26": [6.92, 2.19, 1.05], "O27": [11.32, 3.53, 6.54], "O28": [2.97, 9.13, 7.36], "O29": [8.6, 8.38, 8.49], "O30": [8.04, 9.95, 3.77], "O31": [5.69, 5.8, 7.68], "O32": [11.65, 6.33, 7.05], "O33": [6.07, 7.44, 9.97], "O34": [3.59, 5.32, 4.93], "O35": [9.76, 6.69, 3.42], "O36": [2.46, 3.6, 8.33], "O37": [0.7, 0.8, 0.2], "O38": [7.3, 8.3, 1.05], "O39": [4.67, 4.47, 11.12], "O40": [4.44, 2.32, 3.11], "O41": [-0.59, 4.27, 9.55], "O42": [10.25, 3.59, 0.99], "O43": [6.17, 0.18, 9.04], "O44": [7.22, 5.12, 11.94], "O45": [0.8, 5.19, 4.1], "O46": [1.7, 10.59, 3.31], "O47": [2.89, 6.92, 9.91], "O48": [2.9, 0.8, 9.14], "O49": [0.15, 7.43, 9.55], "O50": [6.61, 10.89, 0.46], "O51": [6.46, 4.93, 3.2], "O52": [9.55, 3.8, 3.85], "O53": [9.9, 0.8, 3.59], "O54": [0.5, 0.48, 5.97], "O55": [8.9, 1.73, 6.65], "O56": [0.16, 10.06, 8.44], "O57": [1.88, 4.11, 11.0], "O58": [9.65, 6.49, 0.62], "O59": [10.59, 9.57, 2.28], "O60": [4.03, 1.57, 0.29], "O61": [0.95, 2.18, 3.07], "O62": [2.92, 6.2, 7.37], "O63": [-0.2, 1.56, 8.88], "Y64": [6.03, 9.42, 4.78], "Y65": [4.6, 6.49, 3.45], "Y66": [7.4, 3.78, 4.8], "Y67": [0.33, 2.67, 10.79], "Y68": [7.76, 6.56, 2.3], "Y69": [6.23, 4.97, 9.73], "Y70": [1.9, -1.37, 5.56], "Y71": [1.86, 8.81, 9.34], "Y72": [5.47, 3.79, 1.54], "Y73": [1.27, 5.49, 8.82], "Y74": [7.63, 10.21, 7.83], "Y75": [5.14, 0.53, 1.92], "Y76": [10.67, 8.26, 7.6], "Y77": [8.28, 7.58, 10.51], "Y78": [7.5, 0.82, 10.76], "Y79": [4.35, 10.89, 8.0], "Y80": [6.79, 1.95, 7.79], "Y81": [10.51, 11.75, 7.42], "Y82": [4.1, 4.32, 6.89], "Y83": [-0.35, 5.28, 2.22], "Y84": [9.95, 8.81, 4.38], "Y85": [8.99, 4.65, -0.48], "Y86": [1.83, 1.78, 7.3], "Y87": [1.93, 6.74, 5.53], "Y88": [11.24, 8.05, 11.92], "Y89": [11.06, 2.31, 4.8], "Y90": [4.47, 7.55, 8.27], "Y91": [2.95, 5.94, 0.39], "Y92": [11.67, 0.2, 2.39], "Y93": [2.51, 8.91, 2.22], "Y94": [10.78, 11.05, 10.46], "Y95": [3.64, 2.83, 10.08], "Y96": [8.29, 11.86, 4.87], "Y97": [7.64, 6.74, 7.28], "Y98": [2.63, 3.6, 3.69], "Y99": [5.28, 8.99, 0.15], "Y100": [8.83, 2.24, 2.2], "Y101": [10.34, 5.51, 5.44], "Y102": [4.73, 1.3, 5.06], "Y103": [2.81, -0.21, 11.18], "Y104": [8.48, 10.14, 1.53]}}, "gap_in_hse06_ev": 5.22, "gap_in_r2scan_ev": 4.22, "levels": [{"charges": "−1/−2", "above_valence_edge_in_hse06_ev": 1.79, "below_conduction_edge_in_hse06_ev": 3.44, "above_valence_edge_in_r2scan_ev": 0.83}, {"charges": "−2/−3", "above_valence_edge_in_hse06_ev": 1.59, "below_conduction_edge_in_hse06_ev": 3.63, "above_valence_edge_in_r2scan_ev": 0.86}, {"charges": "−1/−3", "above_valence_edge_in_hse06_ev": 1.69, "below_conduction_edge_in_hse06_ev": 3.53, "above_valence_edge_in_r2scan_ev": 0.84}], "vertical_levels": [{"from_charge": "−2", "to_charge": "−1", "above_valence_edge_in_hse06_ev": 0.08, "below_conduction_edge_in_hse06_ev": 5.14}, {"from_charge": "−2", "to_charge": "−3", "above_valence_edge_in_hse06_ev": 3.14, "below_conduction_edge_in_hse06_ev": 2.08}, {"from_charge": "−3", "to_charge": "−2", "above_valence_edge_in_hse06_ev": 0.33, "below_conduction_edge_in_hse06_ev": 4.89}], "u_by_charge_in_hse06_ev": {"−2": -0.2}, "gained_by_the_glass_itself_in_r2scan_ev": 0.02, "states_in_hse06": [{"charge": "−1", "unpaired_electrons": 0, "carriers": "on or beside the defect", "lowest_of_the_charges_tried_at_fermi_levels": "below 1.69 eV", "formation_energy_in_r2scan_ev": 11.09, "correction_included_in_hse06_ev": 0.41, "Y_atoms_that_moved_over_1.2_angstrom_and_may_have_moved_the_defect": 1, "new_bonds_between_anions": ["O44–O58 at 1.46 Å"], "other_minima": [{"uncorrected_energy_over_this_in_hse06_ev": 0.38, "unpaired_electrons": 0}, {"uncorrected_energy_over_this_in_hse06_ev": 0.74, "unpaired_electrons": 2}], "unpaired_electrons_tried_in_either_method": [0, 2], "starts": {"HSE06": 4, "r²SCAN": 25}, "largest_force_ev_per_angstrom": 0.024, "relaxed_positions_of_atoms_that_moved_over_0.15_angstrom": {"O3": [8.38, 4.83, 6.34], "O9": [7.33, 13.41, 3.49], "O13": [8.33, 5.66, 8.99], "O17": [6.4, 7.44, 4.09], "O20": [7.88, 2.77, 9.25], "O24": [5.24, 3.08, 8.63], "O26": [7.01, 2.46, 0.8], "O27": [11.09, 3.61, 6.58], "O39": [4.92, 4.45, 11.14], "O40": [4.31, 2.21, 3.13], "O41": [-0.41, 4.32, 9.46], "O42": [10.5, 3.59, 1.2], "O44": [8.51, 5.61, 12.02], "O51": [6.48, 4.93, 2.95], "O55": [8.84, 1.71, 6.45], "O61": [0.95, 2.12, 3.31], "O63": [-0.2, 1.43, 9.04], "Y67": [0.24, 2.82, 10.83], "Y68": [7.8, 6.75, 2.5], "Y69": [6.5, 4.6, 9.6], "Y72": [5.28, 3.54, 1.61], "Y75": [5.08, 0.38, 1.97], "Y77": [8.34, 7.4, 10.47], "Y80": [6.78, 1.82, 7.62], "Y85": [9.48, 3.95, -3.26], "Y89": [10.88, 2.34, 4.9], "Y92": [11.72, 0.32, 2.47], "Y96": [8.25, 11.86, 4.72], "Y100": [8.86, 2.39, 2.02]}}, {"charge": "−2", "unpaired_electrons": 1, "carriers": "on or beside the defect", "formation_energy_in_r2scan_ev": 11.92, "correction_included_in_hse06_ev": 0.96, "Y_atoms_that_moved_over_1.2_angstrom_and_may_have_moved_the_defect": 1, "atoms_with_most_spin": [{"atom": "O44", "spin": 0.9, "from_where_the_vacancy_was_made_angstrom": 4.9, "bonds": "Y at 2.38, Y at 2.38, Y at 2.49 Å"}], "other_minima": [{"uncorrected_energy_over_this_in_hse06_ev": 0.45, "unpaired_electrons": 1}, {"uncorrected_energy_over_this_in_hse06_ev": 0.47, "unpaired_electrons": 1}, {"uncorrected_energy_over_this_in_hse06_ev": 3.4, "unpaired_electrons": 1, "carriers": "some trapped elsewhere in the film"}], "unpaired_electrons_tried_in_either_method": [1], "starts": {"HSE06": 4, "r²SCAN": 21}, "largest_force_ev_per_angstrom": 0.028, "relaxed_positions_of_atoms_that_moved_over_0.15_angstrom": {"O6": [6.09, 8.66, 6.98], "O10": [1.22, 9.72, 11.23], "O13": [8.35, 5.6, 9.03], "O20": [7.87, 2.72, 9.32], "O24": [5.21, 3.04, 8.66], "O27": [11.15, 3.54, 6.61], "O31": [5.71, 5.68, 7.82], "O33": [6.17, 7.63, 9.93], "O39": [4.82, 4.44, 11.12], "O41": [-0.42, 4.32, 9.44], "O42": [10.35, 3.64, 1.19], "O44": [7.34, 5.41, 11.74], "O51": [6.47, 4.88, 3.03], "O55": [8.83, 1.7, 6.52], "O58": [9.69, 6.66, 0.82], "O61": [0.94, 2.1, 3.29], "O63": [-0.28, 1.45, 9.07], "Y67": [0.17, 2.84, 10.87], "Y69": [6.52, 4.57, 9.67], "Y72": [5.31, 3.61, 1.59], "Y77": [8.37, 7.33, 10.54], "Y80": [6.76, 1.79, 7.67], "Y85": [9.49, 3.87, -3.26], "Y89": [10.89, 2.32, 4.89]}}, {"charge": "−3", "unpaired_electrons": 0, "lowest_of_the_charges_tried_at_fermi_levels": "above 1.69 eV", "formation_energy_in_r2scan_ev": 12.78, "correction_included_in_hse06_ev": 1.58, "Y_atoms_that_moved_over_1.2_angstrom_and_may_have_moved_the_defect": 1, "unpaired_electrons_tried_in_either_method": [0], "starts": {"HSE06": 2, "r²SCAN": 10}, "largest_force_ev_per_angstrom": 0.014, "relaxed_positions_of_atoms_that_moved_over_0.15_angstrom": {"O10": [1.23, 9.71, 11.23], "O13": [8.34, 5.6, 9.09], "O20": [7.85, 2.72, 9.39], "O24": [5.21, 3.06, 8.71], "O27": [11.14, 3.55, 6.63], "O31": [5.7, 5.7, 7.85], "O33": [6.18, 7.61, 9.95], "O41": [-0.44, 4.32, 9.46], "O42": [10.36, 3.63, 1.25], "O58": [9.73, 6.67, 0.83], "O61": [1.01, 2.11, 3.28], "O63": [-0.33, 1.46, 9.12], "Y67": [0.13, 2.84, 10.89], "Y69": [6.53, 4.6, 9.83], "Y77": [8.38, 7.29, 10.58], "Y80": [6.73, 1.81, 7.73], "Y81": [10.41, 11.86, 7.48], "Y85": [9.47, 3.85, -3.23]}}]}